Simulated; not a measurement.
{"formula": "Ti2Fe4GaAl", "space_group": "P4/mmm", "property": "magnetocrystalline anisotropy and orbital moments", "method": {"name": "r²SCAN with spin–orbit coupling, in the projected form, by second variation, summed by tetrahedra, without the spins' canting", "program": "dft", "known_error": "On 20 ferromagnetic metals in our tests, given their measured structures and orders, it had the measured easy direction for 16 and the anisotropy constant within a factor of two for 10, but another order can reverse its sign. r²SCAN has no unique form for spins that can tilt. On 60 random magnets with small cells, in the DFT code but with smearing, older PAW data and coarser k-meshes, the spin–orbit part in its multicollinear form, which we trust less, differed from the projected form's by a median of 21%, and had the other sign for 6."}, "notes": ["The anisotropy field is 2K/M, the magnetic hardness is √(K/μ₀M²), and the bound on the energy product is for a coercivity as large as that field.", "The anisotropy is for 0 K, and includes the dipolar energy. We haven't tested the orbital moments against measurements.", "An element's sites are numbered as they come in the structure.", "The remaining notes are on the crystal's structure and ground state.", "r²SCAN puts the magnetic metals Cr, Fe and Co too low in energy beside many of their compounds, so one that has been made can seem unstable, most of all where that element is among its competing phases.", "r²SCAN can give a metal moments that are too large, or that the real one lacks, and can choose the wrong order."], "caution": "The crystal's structure or ground state is in some doubt; see the notes after the results.", "structure": {"cell": {"a": 4.137, "c": 5.778}, "sites": [["Ti", "1a", 0, 0, 0], ["Ti", "1d", 0.5, 0.5, 0.5], ["Fe", "4i", 0, 0.5, 0.2487], ["Ga", "1b", 0, 0, 0.5], ["Al", "1c", 0.5, 0.5, 0]], "relaxed_in": "r²SCAN", "starting_structure": "a calculated one from the Open Quantum Materials Database"}, "values": {"anisotropy_constant_MJ_per_m3": 0.12, "anisotropy_energy_meV_per_magnetic_atom": 0.037, "easy_axis": "[1 −1 0]", "hard_axis": "c", "direction_is_clear_of_the_k_point_error": true, "anisotropy_field_T": 1.1, "magnetic_hardness_parameter": 1.47, "bound_on_the_energy_product_kJ_per_m3": 14, "spin_magnetisation_T": 0.26, "orbital_moments_μB": {"spins along [1 −1 0]": {"Ti1": -0.007, "Ti2": -0.007, "Fe": 0.03}, "spins along [110]": {"Ti1": -0.008, "Ti2": -0.003, "Fe": 0.028}}}, "ground_state": {"method": "r²SCAN", "program": "dft", "energy_above_hull_meV_per_atom": 88, "magnetic_order": "ferromagnetic"}, "notes_on_the_results": {"notes": ["Spin–orbit coupling is added to the collinear state by second variation. In r²SCAN the spin moments within atomic spheres are Ti1 −0.35; Ti2 −0.31; Fe 1.89 and −0.21; Al −0.03 μB. The magnetic atoms are taken to be those of Fe.", "The easiest direction is [1 −1 0]. Spins along [110] cost 0.0370 meV per magnetic atom more, and along c, the hardest, 0.0431. The barrier between the first two is K = 0.120 MJ/m³, to within about 0.017 from the k-points and how they are summed. The order has less symmetry than the crystal, and these directions are for one of its domains.", "In meV per magnetic atom, the energy along [110] less that along [1 −1 0] is made of +0.0238 from spin–orbit coupling in second variation with smearing, −0.0081 from removing the smearing and +0.0213 from the dipolar fields between the atoms (without a sample's shape). Half the change in each element's spin–orbit energy is Ti −0.0034, Fe +0.0226, Ga +0.0041, Al +0.0006. That splits what two elements cause together equally between them, and would add up to the first part if second order were exact.", "Orbital moments are means over a site's atoms, projected on orthogonalised (Löwdin) atomic orbitals, in second variation, and positive where parallel to the atom's spin.", "The dipolar part is summed over the spin density of the run without spin–orbit coupling. It leaves out each atom's field on itself, taking an atom to be all the points that lie nearest to it. With touching spheres as the atoms, it would be +0.0191 meV per magnetic atom, in place of +0.0213.", "In its projected form, r²SCAN sees the spin density only along the direction that is being tested, so a tilt of the spins away from that direction has no exchange field. Symmetry lets the spins cant when they lie along some of these directions. The projected form leaves out the energy of that canting, which can exceed the whole anisotropy, and reverse its sign.", "The finest k-mesh has 1,960 points. The directions' energies are summed on it by tetrahedra, which have no smearing but converge more slowly with the k-mesh. The density, the spin and orbital moments and the elements' shares have a Gaussian smearing of 0.1 eV. The PAW data and the cutoff, of 561 eV, are the defaults of the DFT code.", "The remaining notes are on the crystal's structure and ground state.", "In its magnetic order, a distortion shifts atoms by up to 0.07 Å, which is averaged out in the structure that is given."]}, "run_times": {"this_property": ["r²SCAN single point (16 atoms, 245 k-points, spin-polarised): 32 s on 8 vCPUs (Intel Xeon).", "NumPy and SciPy, dipolar sum over the spin density: 6 s on 8 vCPUs (Intel Xeon).", "r²SCAN single point with force-theorem magnetic anisotropy, continued from the converged state (16 atoms, 245 k-points, 1,960-point k-mesh for the non-self-consistent bands, spin-polarised): 4.7 min on 8 vCPUs (Intel Xeon).", "Together these used 43 vCPU-minutes."]}}